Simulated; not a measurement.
{"formula": "RbKNa2Te2", "space_group": "P4mm", "property": "electric field gradients and quadrupole couplings", "method": {"name": "r²SCAN+rVV10", "program": "dft", "known_error": "In our tests on 74 crystals, 83 quadrupole couplings of various elements lay typically 10% from the measured ones, and within 25% four times in five, though small ones can be far off."}, "notes": ["The gradients are for atoms at rest. Vzz is the tensor's principal value of largest size. A coupling is the size of eQVzz/h, for the isotope's tabulated quadrupole moment Q (Stone, IAEA, INDC(NDS)-0833, 2021). A site's number counts its element's sites in the structure's order.", "Spin–orbit coupling is left out, which can move the gradients at and beside Te. In our tests it moved some heavy elements' by next to nothing, and Bi's in Bi₂Se₃ by over half.", "The remaining notes are on the crystal's structure and ground state.", "The gap in r²SCAN+rVV10 is typically 20 to 30% too narrow, by our tests.", "With spin–orbit coupling a gap in r²SCAN+rVV10 is usually too narrow, so it needn't be nearer the real one than the gap without."], "caution": "Some of these results are doubtful; see the notes after them.", "structure": {"cell": {"a": 5.076, "c": 8.264}, "sites": [["Rb", "1a", 0, 0, 0], ["K", "1b", 0.5, 0.5, 0.3069], ["Na", "2c", 0.5, 0, 0.6535], ["Te", "1a", 0, 0, 0.4349], ["Te", "1b", 0.5, 0.5, 0.8732]], "relaxed_in": "r²SCAN+rVV10", "starting_structure": "a calculated one from the Open Quantum Materials Database"}, "values": {"sites": {"Rb": {"Vzz_1e21_V_per_m2": 1.59, "asymmetry": 0.0, "isotope": "87Rb", "quadrupole_coupling_size_MHz": 5.14, "highest_NQR_line_MHz": 2.57}, "K": {"Vzz_1e21_V_per_m2": 0.46, "asymmetry": 0.0, "isotope": "39K", "quadrupole_coupling_size_MHz": 0.674, "highest_NQR_line_MHz": 0.337}, "Na": {"Vzz_1e21_V_per_m2": -0.014, "asymmetry": 0.88, "Vzz_axis": "at right angles to c", "isotope": "23Na", "quadrupole_coupling_size_MHz": 0.036, "highest_NQR_line_MHz": 0.02}, "Te1": {"Vzz_1e21_V_per_m2": 0.29, "asymmetry": 0.0}, "Te2": {"Vzz_1e21_V_per_m2": 5.08, "asymmetry": 0.0}}}, "ground_state": {"method": "r²SCAN+rVV10", "program": "dft", "energy_above_hull_meV_per_atom": 9, "magnetic_order": "none"}, "notes_on_the_results": {"notes": ["Where the asymmetry is near 1, Vzz's sign and axis say little."]}, "run_times": {"this_property": ["r²SCAN+rVV10 single point with electric field gradients (6 atoms, 192 k-points): 22 s on 4 vCPUs (Intel Xeon)."]}}